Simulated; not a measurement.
{"formula": "Ba3Nb16O23", "space_group": "Cmmm", "property": "surface energy and work function", "of": {"face": "(0 1 0)", "termination": "BaO5, with 2 Nb at 0.10 Å beneath it as cut"}, "method": {"name": "r²SCAN on a slab", "program": "dft", "known_error": "In our r²SCAN tests, work functions were 0.2 eV too low on average and up to 0.7 (37 faces of 16 crystals), and five elements' mean surface energies within 21% of measurement; compounds' are untested."}, "notes": ["The surface stress is rough: in our test on one face of a metal, it went from 0.8 to 1.9 N/m with the mesh and the thickness.", "The cut breaks 15.4 Ba–O (2.89 to 2.92 Å) and 7.7 Nb–O (2.20 Å) bonds per nm², for the two new faces together.", "The slab is bare and stoichiometric. A learned potential (PET-OMat) chose its cut and starting positions, from which r²SCAN relaxed it. A reconstruction may have been missed, and no other thickness was tried."], "values": {"surface_energy_J_per_m2": 0.83, "work_function_eV": 2.45, "tensile_surface_stress_averaged_over_directions_N_per_m": 2.1, "outer_atoms_move_out_from_slab_middle_A": {"O": -0.01, "Ba": -0.19}}, "structure": {"cell": {"a": 12.492, "b": 20.965, "c": 4.167}, "sites": [["Ba", "2a", 0, 0, 0], ["Ba", "4i", 0, 0.201, 0], ["Nb", "4h", 0.3274, 0, 0.5], ["Nb", "4j", 0, 0.3989, 0.5], ["Nb", "8p", 0.1711, 0.3983, 0], ["Nb", "8q", 0.1667, 0.3048, 0.5], ["Nb", "8q", 0.169, 0.101, 0.5], ["O", "2c", 0.5, 0, 0.5], ["O", "4g", 0.334, 0, 0], ["O", "4h", 0.1596, 0, 0.5], ["O", "4i", 0, 0.4035, 0], ["O", "4j", 0, 0.1032, 0.5], ["O", "4j", 0, 0.2988, 0.5], ["O", "8p", 0.1598, 0.3005, 0], ["O", "8p", 0.1615, 0.0993, 0], ["O", "8q", 0.1665, 0.1996, 0.5]], "relaxed_in": "r²SCAN", "starting_structure": "a calculated one from the Materials Project", "slab": {"atoms": 42, "thickness_A": 10.5, "surface_cell": {"a": 4.17, "b": 12.49, "gamma": 90.0}}}, "ground_state": {"method": "r²SCAN", "program": "dft", "energy_above_hull_meV_per_atom": 0, "magnetic_order": "none"}, "run_times": {"this_property": ["The learned potential PET-OMat, first guess at the structure, which DFT may not use (42 atoms): 9 s on 4 vCPUs (Intel Xeon).", "The learned potential PET-OMat, screening and relaxations of candidate slabs, 4 runs: from 51 s (at most 112 atoms, 1 face) to 3.7 min (at most 200 atoms, 9 faces) on 16 vCPUs, summing to 9.1 min.", "r²SCAN relaxation in a fixed cell (42 atoms, 27 k-points, cell with vacuum, 6 steps): 4 s on one H100 GPU.", "r²SCAN relaxation in a fixed cell, 2 runs (cell with vacuum, 7 steps): 64 s (42 atoms, 27 k-points) and 86 s (84 atoms, 18 k-points) on 16 vCPUs (AMD EPYC).", "r²SCAN single point (42 atoms, 65 k-points, cell with vacuum): 4 s on one H100 GPU.", "r²SCAN single point, 5 runs: from 61 s (42 atoms, 65 k-points, cell with vacuum) to 89 s (42 atoms, 455 k-points) on 16 vCPUs (AMD EPYC), summing to 6.5 min.", "Together these used 4.8 vCPU-hours and 8 s of an H100.", "These runs were for 3 cuts of its faces together."]}}